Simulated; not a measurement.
{"formula": "CsLiPaS3", "space_group": "Cmcm", "property": "refractive index and optical absorption", "method": {"name": "r²SCAN+rVV10 by independent particles, moved to HSE06's gap, without excitons, local fields, phonons or spin–orbit coupling", "program": "dft", "known_error": "We have no test on magnets, and in our tests on 54 other crystals with direct gaps over 1.2 eV, it missed the refractive index measured below the gap by 3% on average."}, "notes": ["Spin–orbit coupling, which is left out, splits a partly filled f shell, and may change the gap and this spectrum markedly.", "The onsets share the error of HSE06's gap. We have no test on such magnets, and in our tests on four magnetic dioxides of actinides HSE06 missed the measured gap by 0.3 eV on average.", "The remaining notes are on the crystal's structure and ground state.", "Few compounds of Pa have been made, so a missing competing phase is likelier than usual.", "A partly filled 5f shell has several states in r²SCAN, and a calculation can end in one that is up to 0.1 eV per atom above the lowest, with another gap and another ranking of the magnetic orders.", "r²SCAN puts the filled 5f levels of protactinium too high and the empty ones too low, so the real gap may be much wider than r²SCAN's.", "With spin–orbit coupling a gap in r²SCAN+rVV10 is usually too narrow, so it needn't be nearer the real one than the gap without.", "r²SCAN+rVV10 can choose the wrong magnetic order, or give one to a crystal that really has none."], "caution": "Some of these results are doubtful; see the notes after them.", "structure": {"cell": {"a": 4.138, "b": 14.839, "c": 10.675}, "sites": [["Cs", "4c", 0, 0.2618, 0.25], ["Li", "4c", 0, 0.5406, 0.25], ["Pa", "4a", 0, 0, 0], ["S", "4c", 0, 0.9548, 0.25], ["S", "8f", 0, 0.3836, 0.5504]], "relaxed_in": "r²SCAN+rVV10", "starting_structure": "a calculated one from the Open Quantum Materials Database"}, "values": {"refractive_index_at_long_wavelengths": 2.1, "electronic_permittivity": 4.4, "refractive_index_at_589_nm": 2.19, "refractive_index_at_589_nm_by_polarisation": {"along a": 2.27, "along b": 2.08, "along c": 2.22}, "birefringence_at_long_wavelengths": 0.153, "birefringence_at_589_nm": 0.189, "abbe_number": null, "onset_of_direct_absorption_at_1_per_μm_eV": 2.33, "onset_above_band_gap_eV": 0.02, "onset_of_direct_absorption_at_10_per_μm_eV": 4.9, "direct_absorption_at_589_nm_per_μm": 0, "efficiency_of_an_ideal_solar_cell_0.5_μm_thick_by_direct_absorption_percent": 12.6}, "ground_state": {"method": "r²SCAN+rVV10", "program": "dft", "energy_above_hull_meV_per_atom": 0, "magnetic_order": "antiferromagnetic", "kind_of_order_is_decided_in_this_method": false}, "notes_on_the_results": {"notes": ["Every transition is moved up by 1.48 eV, which makes the least direct gap 2.31 eV, as in HSE06. That is also its band gap.", "The transition across r²SCAN+rVV10's least direct gap is forbidden or nearly so: its Kane energy 2|p|²/m is under 0.01 eV. No transition at that point up to 3.0 eV higher has a mean Kane energy of 1 eV.", "Some polarisation reaches 1 per μm at 2.31 eV, and at 2.51 eV all of them do, a spread of 0.19 eV. By axis, it is first reached at 2.33 eV along a, 2.50 eV along b and 2.31 eV along c. In between, the strongest absorption falls back to 0.99 per μm, at 2.48 eV.", "Up to 9 eV, the mean ε₂, smoothed by 0.1 eV, has peaks of 0.48 at 2.8 eV, 6.5 at 5.5 eV and 5.5 at 7.1 eV.", "The mean index rises by 0.1026 from 656 to 486 nm, for an Abbe number of 11.6, which doesn't count, since the crystal absorbs at or near those wavelengths.", "Sunlight (AM1.5G) offers 8.8 mA/cm² above the band gap of 2.31 eV, of which a film 500 nm thick on a mirror, with no reflection at its front, absorbs 6.9. With only the radiative loss of a perfect absorber with that gap, a film's efficiency would be 12.6%. That is as uncertain as the absorption near the edge.", "The shift exceeds the gap that it corrects, so the strength of the absorption near the edge is uncertain. Where that absorption is strong, the index is uncertain too, even at long wavelengths. In a magnet one shift for all transitions is crude, and those within an ion's own shell, which colour many such crystals, are missing. With Pa, spin–orbit coupling could lower the edge by anything from almost nothing to about 1.2 eV, and no value from this spectrum is corrected for that. If p, d or f levels of Pa form a band edge, spin–orbit coupling mixes them, which can brighten a weak or forbidden transition, though not one that parity forbids, and can shrink the spread between polarisations. r²SCAN+rVV10 misplaces the f levels of Pa, so the transitions from or to them are unreliable.", "The remaining notes are on the crystal's structure and ground state.", "The ground state's moments on protactinium are the spins alone, without the orbital moments that spin–orbit coupling brings. The real moments on protactinium, and their order, may be quite different, or they may vanish.", "The magnetic order is undecided, since the states that were compared may fill their orbitals differently."]}, "run_times": {"this_property": ["HSE06 single point with band energies, 2 runs (24 atoms, 12 k-points, bands at 8 k-points, spin-polarised): 8.1 to 10 min each on 32 vCPUs (Intel Xeon).", "PBEsol+U single point, 2 runs (24 atoms, 4 k-points, spin-polarised): 37 s to 4.7 min each on 4 vCPUs (Intel Xeon).", "PBEsol+U search for the lowest filling of the orbitals (24 atoms, 4 k-points, spin-polarised, light settings): 5.8 min on 4 vCPUs (Intel Xeon).", "r²SCAN+rVV10 single point with independent-particle optics, 2 runs (24 atoms, 60 k-points, spin-polarised): 45 s (1 k-point for the optics, 85 empty bands) and 48 min (165 empty bands, k·p interpolation between the k-points) on 16 vCPUs.", "Together these used 23 vCPU-hours."]}}